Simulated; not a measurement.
{"formula": "RhPd2Au", "space_group": "R-3m", "property": "Bader charges", "method": {"name": "r²SCAN, with Bader's analysis of the density", "program": "our DFT code", "known_error": "In our tests on over 100 crystals, our DFT code's and VASP's mean charges of an element differed by 0.01 e in the median, and by about 0.3 e at most, in perchlorates, where our DFT code's match a calculation with all the electrons."}, "notes": ["A Bader charge is not an oxidation state: in a salt it's usually smaller, and in an alloy it also counts how the atoms share the space.", "Our own script averages the atoms' charges, and gives any maximum of the density on a bond between two like atoms of a non-metal or metalloid to those atoms.", "Electrons between the atoms, as in an electride, count as an atom's unless the density has a maximum there.", "The values leave out spin–orbit coupling.", "The remaining notes are on the crystal's structure and ground state.", "The magnetic orders were compared without spin–orbit coupling, which is strong on Rh, and can change which is lowest.", "r²SCAN can give a metal moments that are too large, or that the real one lacks, and can choose the wrong order."], "values": {"mean_charges_e": {"Rh": 0.09, "Pd": -0.01, "Au": -0.07}, "mean_basin_volumes_Å3": {"Rh": 14.8, "Pd": 15.0, "Au": 16.8}}, "structure": {"cell": {"a": 2.795, "c": 27.338}, "sites": [["Rh", "3a", 0, 0, 0], ["Pd", "6c", 0, 0, 0.2532], ["Au", "3b", 0, 0, 0.5]], "relaxed_in": "r²SCAN", "starting_structure": "a calculated one from the Alexandria database"}, "ground_state": {"method": "r²SCAN", "program": "our DFT code", "energy_above_hull_meV_per_atom": 86, "magnetic_order": "ferromagnetic"}, "run_times": {"this_property": ["Our DFT code, r²SCAN single point with Bader charges (4 atoms, 3,456 k-points, spin-polarised): 2.1 min on 4 vCPUs (Intel Xeon)."]}}